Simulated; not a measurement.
{"formula": "La(CO3)F", "space_group": "P-62m", "property": "phonon spectrum", "method": {"name": "harmonic phonons by finite displacements in r²SCAN", "program": "Our DFT code for the forces and phonopy 4.13 for the interpolation, with our own scripts for the force constants and sums", "known_error": "In our tests of r²SCAN, 11 of 136 crystals with a measured structure had an imaginary mode, and in 7 crystals whose lowest mode was at 20i to 73i cm⁻¹, VASP's lay within 9 cm⁻¹ of it."}, "notes": ["The force constants are from frozen waves at 6 distinct wavevectors, on a superlattice that is at least 14 Å across.", "The LO–TO splitting is from Born charges and ε∞ found by perturbation theory in our DFT code with r²SCAN.", "The optical frequencies at Γ are without the shift of the longitudinal modes.", "The zone's boundary is listed only where a wave doubles the cell.", "The dispersion's lines are in the reciprocal axes of the conventional cell, and run from Γ up to the wave that doubles the primitive cell. A point with * is interpolated, which is least sure for the lowest branches, and can make a real mode imaginary. At ζ = 0 the longitudinal modes have their shift for that direction.", "A negative frequency is an imaginary one.", "The remaining notes are on the crystal's structure and ground state.", "The gap in r²SCAN is typically 20 to 30% too narrow, by our tests."], "caution": "Some of these results are doubtful; see the notes after them.", "values": {"has_imaginary_modes": true, "most_imaginary_frequency_cm-1": -38, "most_imaginary_at": "A", "highest_frequency_cm-1": 1601, "optical_frequencies_at_gamma_cm-1": [55, 55, 72, 104, 108, 132, 132, 135, 135, 139, 145, 145, 162, 162, 167, 176, 190, 190, 198, 198, 220, 232, 232, 253, 253, 259, 286, 317, 317, 348, 348, 399, 399, 665, 665, 678, 727, 727, 731, 854, 854, 862, 1103, 1105, 1105, 1401, 1457, 1457, 1463, 1463, 1466], "highest_longitudinal_frequency_at_gamma_cm-1": 1596, "frequencies_at_zone_boundary_cm-1": {"A": [-38, 61, 61, 90, 105, 105, 116, 116, 121, 132, 132, 138, 140, 158, 165, 165, 169, 169, 215, 215, 215, 215, 221, 228, 244, 253, 273, 273, 275, 320, 325, 325, 365, 365, 388, 388, 658, 658, 672, 744, 746, 746, 854, 854, 861, 1096, 1096, 1097, 1388, 1421, 1421, 1493, 1493, 1601], "M": [-18, 50, 59, 75, 76, 87, 87, 104, 115, 125, 128, 131, 132, 135, 150, 154, 169, 180, 189, 193, 203, 217, 233, 234, 235, 241, 251, 259, 263, 275, 323, 337, 339, 368, 399, 423, 666, 669, 672, 727, 729, 730, 854, 860, 862, 1104, 1104, 1105, 1413, 1444, 1463, 1463, 1466, 1504], "L": [52, 64, 65, 91, 104, 111, 112, 123, 125, 125, 128, 145, 149, 151, 156, 163, 175, 193, 195, 198, 218, 223, 229, 230, 244, 247, 252, 275, 280, 300, 334, 344, 347, 353, 391, 406, 659, 663, 664, 745, 746, 746, 854, 857, 860, 1096, 1096, 1097, 1396, 1412, 1430, 1498, 1522, 1536]}, "dispersion_cm-1": {"(ζ, 0, 0)": {"ζ = 0": [0, 0, 0, 55, 55, 72, 104, 108, 132, 132, 135, 135, 139, 145, 161, 162, 167, 176, 190, 190, 195, 198, 220, 232, 232, 250, 253, 253, 259, 286, 317, 322, 348, 377, 399, 429, 665, 665, 678, 727, 727, 731, 854, 860, 862, 1103, 1105, 1105, 1401, 1457, 1463, 1463, 1466, 1503], "ζ = 1/4*": [30, 34, 40, 54, 71, 84, 104, 104, 109, 125, 129, 134, 141, 141, 144, 155, 174, 183, 185, 197, 201, 211, 225, 233, 235, 247, 252, 253, 262, 282, 319, 326, 346, 373, 400, 426, 665, 666, 676, 727, 728, 731, 854, 860, 862, 1102, 1105, 1105, 1407, 1451, 1463, 1463, 1466, 1503], "ζ = 1/2": [-18, 50, 59, 75, 76, 87, 87, 104, 115, 125, 128, 131, 132, 135, 150, 154, 169, 180, 189, 193, 203, 217, 233, 234, 235, 241, 251, 259, 263, 275, 323, 337, 339, 368, 399, 423, 666, 669, 672, 727, 729, 730, 854, 860, 862, 1104, 1104, 1105, 1413, 1444, 1463, 1463, 1466, 1504]}, "(ζ, ζ, 0)": {"ζ = 0": [0, 0, 0, 55, 55, 72, 104, 108, 132, 132, 135, 135, 139, 145, 161, 162, 167, 176, 190, 190, 195, 198, 220, 232, 232, 250, 253, 253, 259, 286, 317, 322, 348, 377, 399, 429, 665, 665, 678, 727, 727, 731, 854, 860, 862, 1103, 1105, 1105, 1401, 1457, 1463, 1463, 1466, 1503], "ζ = 1/3*": [10, 52, 52, 69, 69, 70, 96, 96, 126, 126, 131, 133, 145, 145, 152, 160, 160, 179, 184, 184, 203, 215, 234, 234, 240, 240, 251, 261, 269, 269, 329, 338, 338, 363, 410, 410, 668, 670, 670, 728, 729, 729, 853, 861, 861, 1104, 1104, 1104, 1427, 1427, 1463, 1463, 1465, 1507], "ζ = 1/2": [-18, 50, 59, 75, 76, 87, 87, 104, 115, 125, 128, 131, 132, 135, 150, 154, 169, 180, 189, 193, 203, 217, 233, 234, 235, 241, 251, 259, 263, 275, 323, 337, 339, 368, 399, 423, 666, 669, 672, 727, 729, 730, 854, 860, 862, 1104, 1104, 1105, 1413, 1444, 1463, 1463, 1466, 1504]}, "(0, 0, ζ)": {"ζ = 0": [0, 0, 0, 55, 55, 78, 104, 108, 132, 132, 135, 135, 139, 145, 145, 162, 162, 167, 181, 190, 198, 198, 220, 229, 232, 232, 253, 253, 286, 317, 317, 348, 348, 351, 399, 399, 665, 665, 678, 727, 727, 736, 854, 854, 862, 1103, 1105, 1105, 1401, 1457, 1457, 1463, 1463, 1596], "ζ = 1/4": [45, 45, 61, 77, 77, 93, 109, 117, 124, 124, 133, 143, 143, 152, 152, 163, 172, 172, 198, 199, 199, 201, 231, 235, 235, 242, 257, 257, 282, 320, 320, 339, 357, 357, 393, 393, 661, 661, 674, 737, 737, 740, 854, 854, 862, 1100, 1101, 1101, 1395, 1435, 1435, 1482, 1482, 1598], "ζ = 1/2": [-38, 61, 61, 90, 105, 105, 116, 116, 121, 132, 132, 138, 140, 158, 165, 165, 169, 169, 215, 215, 215, 215, 221, 228, 244, 253, 273, 273, 275, 320, 325, 325, 365, 365, 388, 388, 658, 658, 672, 744, 746, 746, 854, 854, 861, 1096, 1096, 1097, 1388, 1421, 1421, 1493, 1493, 1601]}}, "density_of_states": {"bin_width_cm-1": 100, "percent_of_modes": [10, 26, 19, 10, 2, 0, 6, 6, 6, 0, 3, 3, 0, 1, 8, 2, 0], "percent_imaginary": 0.1}, "mean_frequency_cm-1": null, "zero_point_energy_meV_per_atom": null, "vibrational_entropy_J_per_K_mol_atoms": null, "isochoric_heat_capacity_J_per_K_mol_atoms": null}, "structure": {"cell": {"a": 7.254, "c": 4.922}, "sites": [["La", "3f", 0.3271, 0, 0], ["C", "3g", 0.6015, 0, 0.5], ["O", "3g", 0.4231, 0, 0.5], ["O", "6i", 0.6853, 0, 0.2715], ["F", "1a", 0, 0, 0], ["F", "2c", "1/3", "2/3", 0]], "relaxed_in": "r²SCAN", "starting_structure": "a calculated one from the Materials Project"}, "ground_state": {"method": "r²SCAN", "program": "our DFT code", "energy_above_hull_meV_per_atom": 0, "magnetic_order": "none"}, "notes_on_the_results": {"notes": ["There are imaginary modes at 2 of the 6 wavevectors that were calculated. The lowest calculated mode is 38i cm⁻¹ at A. It has 52% of its kinetic energy on O, 37% on F and 11% on C. F moves furthest. So the crystal would distort at 0 K, unless zero-point motion prevents it. Heat can make such a structure stable, which harmonic phonons can't show.", "The sums over the modes don't count as values, since they need every mode to be real. With every imaginary mode taken as a real one of the same size, the sums over the zone give a mean frequency of 482 cm⁻¹, a zero-point energy of 89.5 meV per atom, and at 298 K an entropy of 21.1 and a heat capacity of 17.1 J/(K·mol of atoms). The lowest gap in the spectrum runs from 377 to 388 cm⁻¹."]}, "run_times": {"this_property": ["Our DFT code, r²SCAN single point (18 atoms, 96 k-points): 15 s on 4 vCPUs (AMD EPYC).", "Our DFT code, r²SCAN single point, 76 runs: from 10 s (18 atoms, 96 k-points) to 63 s (72 atoms, 24 k-points) on 16 vCPUs (AMD EPYC), summing to 36 min.", "Our DFT code, r²SCAN DFPT permittivity and Born charges with their ground state (18 atoms, 80 k-points, further k-points of its own for the field's response): 12 s on 16 vCPUs (AMD EPYC).", "phonopy, phonon spectrum and thermal properties from given force constants (18 atoms): 5 s on 4 vCPUs (AMD EPYC).", "phonopy, phonon density of states from given force constants (18 atoms): 3 s on 4 vCPUs (AMD EPYC).", "phonopy, phonon dispersion from given force constants (18 atoms): 2 s on 4 vCPUs (AMD EPYC).", "Together these used 9.6 vCPU-hours."]}}